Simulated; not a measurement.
{"formula": "Be2(BO3)Cl", "space_group": "R-3c", "property": "electric field gradients and quadrupole couplings", "method": {"name": "r²SCAN", "program": "dft", "known_error": "In our tests on 74 crystals, 83 quadrupole couplings of various elements lay typically 10% from the measured ones, and within 25% four times in five, though small ones can be far off."}, "notes": ["The gradients are for atoms at rest. Vzz is the tensor's principal value of largest size. A coupling is the size of eQVzz/h, for the isotope's tabulated quadrupole moment Q (Stone, IAEA, INDC(NDS)-0833, 2021).", "The remaining notes are on the crystal's structure and ground state.", "The gap in r²SCAN is typically 20 to 30% too narrow, by our tests."], "values": {"sites": {"Be": {"Vzz_1e21_V_per_m2": 0.43, "asymmetry": 0.0, "isotope": "9Be", "quadrupole_coupling_size_MHz": 0.551, "highest_NQR_line_MHz": 0.275}, "B": {"Vzz_1e21_V_per_m2": 2.59, "asymmetry": 0.0, "isotope": "11B", "quadrupole_coupling_size_MHz": 2.54, "highest_NQR_line_MHz": 1.27}, "O": {"Vzz_1e21_V_per_m2": 6.27, "asymmetry": 0.75, "isotope": "17O", "quadrupole_coupling_size_MHz": 3.88, "highest_NQR_line_MHz": 1.07}, "Cl": {"Vzz_1e21_V_per_m2": 13.5, "asymmetry": 0.0, "Vzz_axis": "along c (towards a neighbouring Be)", "isotope": "35Cl", "quadrupole_coupling_size_MHz": 26.8, "highest_NQR_line_MHz": 13.4}}}, "structure": {"cell": {"a": 4.432, "c": 31.105}, "sites": [["Be", "12c", 0, 0, 0.0684], ["B", "6a", 0, 0, 0.25], ["O", "18e", 0.3092, 0, 0.25], ["Cl", "6b", 0, 0, 0]], "relaxed_in": "r²SCAN", "starting_structure": "a calculated one, made by putting other elements into a structure from the Materials Project or the Crystallography Open Database and relaxing it with the learned potential PET-OMat"}, "ground_state": {"method": "r²SCAN", "program": "dft", "energy_above_hull_meV_per_atom": 0, "magnetic_order": "none"}, "notes_on_the_results": {"notes": ["By Löwdin's projections, Cl's p orbital along the axis of Vzz holds 1.61 electrons, and the two across it 1.90 each on average. These counts move charge from anions to cations, so they compare only between sites with like neighbours, and to about 0.03 electron. In our tests such counts followed large changes of a gradient, but not always those of about 10%."]}, "run_times": {"this_property": ["r²SCAN single point with electric field gradients (14 atoms, 338 k-points): 15 s on 4 vCPUs (Intel Xeon).", "r²SCAN single point (14 atoms, 338 k-points): 20 s on 4 vCPUs (Intel Xeon).", "Together these used 2.3 vCPU-minutes."]}}